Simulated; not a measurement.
{"series": "A molecule parts over two of the surface's atoms (the etchant: HCl; the proton's relay: H₂O; the atoms to which its halves are drawn: a cation and NH)", "what_changes": "the surface and its site", "about": "These values are gathered from the members' own records, and the series may have further members that aren't given here. A pair of members is compared in the methods that have both. The methods disagree on it if two put it in opposite orders, each by more than any stated margin, and it's otherwise too close to tell if one is within that margin. Signs are counted likewise. A percentage is null where the mean size is within the margin. Agreement between methods doesn't show that they're right.", "quantities": [{"quantity": "the barrier from the lowest earlier minimum on the surface to the saddle, in eV", "methods_and_checks": ["Plane-wave PAW DFT on slabs in VASP 6.6.1, with no zero-point terms. A learned potential proposed the structures, r²SCAN+rVV10 converged them, and any other method is a single point on those. This sort of step hasn't been checked against measurements. Where 17 saddles from the same search were set against experiments, mostly for small molecules on silicon and metals, r²SCAN+rVV10's energy from the gas was off by 0.38 eV on average (70% of their mean size), and too low in 16. These checks, and any counts of repeated searches, are from calculations in our DFT code, another code. The quickest 26 of 28 steps that were searched afresh in both codes had the same sort of outcome, though in one a search found only a part of the path. Their r²SCAN+rVV10 barriers and other energies differed by a mean 0.018 eV (under 2%), and by at most 0.05 eV but for two reaction energies (0.13 and 0.28 eV), whose searches probably found different products. The other 2 weren't compared. RPBE has no dispersion term, so can put a state that dispersion binds, as it does a large adsorbed molecule, far too high. The methods' agreement is therefore also counted without it."], "members": [{"member": "AlN(10-10), with one F on each top Al and one H on each top N; Al and NH", "r²SCAN+rVV10": 2.18, "HSE06-D3(BJ)": 2.23, "rev-vdW-DF2": 2.17, "RPBE": 2.6}, {"member": "AlN(10-10), with one NH₂ on each top Al and one H on each top N; Al and NH", "note": "No path was found."}, {"member": "AlN(10-10), with one OH on each top Al and one H on each top N; Al and NH", "note": "Only a later part of the step has a saddle."}, {"member": "GaN(10-10), with one F on each top Ga and one H on each top N; Ga and NH", "note": "Its own record lists a doubt.", "r²SCAN+rVV10": 1.68, "HSE06-D3(BJ)": 1.91, "rev-vdW-DF2": 1.75, "RPBE": 2.23}, {"member": "GaN(10-10), with one NH₂ on each top Ga and one H on each top N; Ga and NH", "note": "No path was found."}, {"member": "GaN(10-10), with one OH on each top Ga and one H on each top N; Ga and NH", "r²SCAN+rVV10": 1.59, "HSE06-D3(BJ)": 1.74, "rev-vdW-DF2": 1.61, "RPBE": 2.09}], "agreement": {"margin": 0.03, "all methods but RPBE": {"on_each_member's_sign": {"agree": 3, "disagree": 0}, "on_each_pair's_order": {"agree": 3, "disagree": 0}}, "all methods": {"on_each_member's_sign": {"agree": 3, "disagree": 0}, "on_each_pair's_order": {"agree": 3, "disagree": 0}}, "HSE06-D3(BJ) against r²SCAN+rVV10": {"on_each_member's_sign": {"agree": 3, "disagree": 0}, "on_each_pair's_order": {"agree": 3, "disagree": 0}, "mean_difference": 0.143, "mean_absolute_difference_as_percent_of_the_mean_size": 7.9, "mean_absolute_difference_in_changes_between_members_as_percent_of_their_mean_size": 30.5}, "rev-vdW-DF2 against r²SCAN+rVV10": {"on_each_member's_sign": {"agree": 3, "disagree": 0}, "on_each_pair's_order": {"agree": 3, "disagree": 0}, "mean_difference": 0.0267, "mean_absolute_difference_as_percent_of_the_mean_size": 1.8, "mean_absolute_difference_in_changes_between_members_as_percent_of_their_mean_size": 13.6}, "RPBE against r²SCAN+rVV10": {"on_each_member's_sign": {"agree": 3, "disagree": 0}, "on_each_pair's_order": {"agree": 3, "disagree": 0}, "mean_difference": 0.49, "mean_absolute_difference_as_percent_of_the_mean_size": 27.0, "mean_absolute_difference_in_changes_between_members_as_percent_of_their_mean_size": 22.0}}}, {"quantity": "the largest rise on the whole way from the reactants to the products, any desorption included, in eV", "methods_and_checks": ["Plane-wave PAW DFT on slabs in VASP 6.6.1, with no zero-point terms. A learned potential proposed the structures, r²SCAN+rVV10 converged them, and any other method is a single point on those. This sort of step hasn't been checked against measurements. Where 17 saddles from the same search were set against experiments, mostly for small molecules on silicon and metals, r²SCAN+rVV10's energy from the gas was off by 0.38 eV on average (70% of their mean size), and too low in 16. These checks, and any counts of repeated searches, are from calculations in our DFT code, another code. The quickest 26 of 28 steps that were searched afresh in both codes had the same sort of outcome, though in one a search found only a part of the path. Their r²SCAN+rVV10 barriers and other energies differed by a mean 0.018 eV (under 2%), and by at most 0.05 eV but for two reaction energies (0.13 and 0.28 eV), whose searches probably found different products. The other 2 weren't compared. RPBE has no dispersion term, so can put a state that dispersion binds, as it does a large adsorbed molecule, far too high. The methods' agreement is therefore also counted without it."], "members": [{"member": "AlN(10-10), with one F on each top Al and one H on each top N; Al and NH", "note": "It includes the relay's own desorption. In r²SCAN+rVV10 its surface after the step lies 0.73 eV above the lowest product found, so a better way to the gas may need up to that much less.", "r²SCAN+rVV10": 2.71, "HSE06-D3(BJ)": 2.63, "rev-vdW-DF2": 2.62, "RPBE": 2.6}, {"member": "AlN(10-10), with one NH₂ on each top Al and one H on each top N; Al and NH", "note": "No path was found."}, {"member": "AlN(10-10), with one OH on each top Al and one H on each top N; Al and NH", "note": "Only a later part of the step has a saddle."}, {"member": "GaN(10-10), with one F on each top Ga and one H on each top N; Ga and NH", "note": "Its own record lists a doubt. It includes the relay's own desorption. In r²SCAN+rVV10 its surface after the step lies 0.45 eV above the lowest product found, so a better way to the gas may need up to that much less.", "r²SCAN+rVV10": 2.07, "HSE06-D3(BJ)": 2.06, "rev-vdW-DF2": 2.04, "RPBE": 2.23}, {"member": "GaN(10-10), with one NH₂ on each top Ga and one H on each top N; Ga and NH", "note": "No path was found."}, {"member": "GaN(10-10), with one OH on each top Ga and one H on each top N; Ga and NH", "note": "It includes the relay's own desorption.", "r²SCAN+rVV10": 1.95, "HSE06-D3(BJ)": 1.89, "rev-vdW-DF2": 1.92, "RPBE": 2.09}], "agreement": {"margin": 0.03, "all methods but RPBE": {"on_each_member's_sign": {"agree": 3, "disagree": 0}, "on_each_pair's_order": {"agree": 3, "disagree": 0}}, "all methods": {"on_each_member's_sign": {"agree": 3, "disagree": 0}, "on_each_pair's_order": {"agree": 3, "disagree": 0}}, "HSE06-D3(BJ) against r²SCAN+rVV10": {"on_each_member's_sign": {"agree": 3, "disagree": 0}, "on_each_pair's_order": {"agree": 3, "disagree": 0}, "mean_difference": -0.05, "mean_absolute_difference_as_percent_of_the_mean_size": 2.2, "mean_absolute_difference_in_changes_between_members_as_percent_of_their_mean_size": 9.2}, "rev-vdW-DF2 against r²SCAN+rVV10": {"on_each_member's_sign": {"agree": 3, "disagree": 0}, "on_each_pair's_order": {"agree": 3, "disagree": 0}, "mean_difference": -0.05, "mean_absolute_difference_as_percent_of_the_mean_size": 2.2, "mean_absolute_difference_in_changes_between_members_as_percent_of_their_mean_size": 7.9}, "RPBE against r²SCAN+rVV10": {"on_each_member's_sign": {"agree": 3, "disagree": 0}, "on_each_pair's_order": {"agree": 3, "disagree": 0}, "mean_difference": 0.0633, "mean_absolute_difference_as_percent_of_the_mean_size": 6.1, "mean_absolute_difference_in_changes_between_members_as_percent_of_their_mean_size": 35.5}}}, {"quantity": "the saddle's energy from the gas, in eV", "methods_and_checks": ["Plane-wave PAW DFT on slabs in VASP 6.6.1, with no zero-point terms. A learned potential proposed the structures, r²SCAN+rVV10 converged them, and any other method is a single point on those. This sort of step hasn't been checked against measurements. Where 17 saddles from the same search were set against experiments, mostly for small molecules on silicon and metals, r²SCAN+rVV10's energy from the gas was off by 0.38 eV on average (70% of their mean size), and too low in 16. These checks, and any counts of repeated searches, are from calculations in our DFT code, another code. The quickest 26 of 28 steps that were searched afresh in both codes had the same sort of outcome, though in one a search found only a part of the path. Their r²SCAN+rVV10 barriers and other energies differed by a mean 0.018 eV (under 2%), and by at most 0.05 eV but for two reaction energies (0.13 and 0.28 eV), whose searches probably found different products. The other 2 weren't compared. RPBE has no dispersion term, so can put a state that dispersion binds, as it does a large adsorbed molecule, far too high. The methods' agreement is therefore also counted without it."], "members": [{"member": "AlN(10-10), with one F on each top Al and one H on each top N; Al and NH", "r²SCAN+rVV10": 1.04, "HSE06-D3(BJ)": 1.16, "rev-vdW-DF2": 1.18, "RPBE": 2.39}, {"member": "AlN(10-10), with one NH₂ on each top Al and one H on each top N; Al and NH", "note": "No path was found."}, {"member": "AlN(10-10), with one OH on each top Al and one H on each top N; Al and NH", "note": "Only a later part of the step has a saddle."}, {"member": "GaN(10-10), with one F on each top Ga and one H on each top N; Ga and NH", "note": "Its own record lists a doubt.", "r²SCAN+rVV10": 0.48, "HSE06-D3(BJ)": 0.81, "rev-vdW-DF2": 0.72, "RPBE": 1.96}, {"member": "GaN(10-10), with one NH₂ on each top Ga and one H on each top N; Ga and NH", "note": "No path was found."}, {"member": "GaN(10-10), with one OH on each top Ga and one H on each top N; Ga and NH", "r²SCAN+rVV10": 0.46, "HSE06-D3(BJ)": 0.72, "rev-vdW-DF2": 0.66, "RPBE": 1.96}], "agreement": {"margin": 0.03, "all methods but RPBE": {"on_each_member's_sign": {"agree": 3, "disagree": 0}, "on_each_pair's_order": {"agree": 2, "disagree": 0, "too_close_to_tell": 1}}, "all methods": {"on_each_member's_sign": {"agree": 3, "disagree": 0}, "on_each_pair's_order": {"agree": 2, "disagree": 0, "too_close_to_tell": 1}}, "HSE06-D3(BJ) against r²SCAN+rVV10": {"on_each_member's_sign": {"agree": 3, "disagree": 0}, "on_each_pair's_order": {"agree": 2, "disagree": 0, "too_close_to_tell": 1}, "mean_difference": 0.237, "mean_absolute_difference_as_percent_of_the_mean_size": 35.9, "mean_absolute_difference_in_changes_between_members_as_percent_of_their_mean_size": 36.2}, "rev-vdW-DF2 against r²SCAN+rVV10": {"on_each_member's_sign": {"agree": 3, "disagree": 0}, "on_each_pair's_order": {"agree": 2, "disagree": 0, "too_close_to_tell": 1}, "mean_difference": 0.193, "mean_absolute_difference_as_percent_of_the_mean_size": 29.3, "mean_absolute_difference_in_changes_between_members_as_percent_of_their_mean_size": 17.2}, "RPBE against r²SCAN+rVV10": {"on_each_member's_sign": {"agree": 3, "disagree": 0}, "on_each_pair's_order": {"agree": 2, "disagree": 0, "too_close_to_tell": 1}, "mean_difference": 1.44, "mean_absolute_difference_as_percent_of_the_mean_size": 218.7, "mean_absolute_difference_in_changes_between_members_as_percent_of_their_mean_size": 25.9}}}, {"quantity": "the adsorption energy, in eV", "methods_and_checks": ["Plane-wave PAW DFT on slabs in VASP 6.6.1, with no zero-point terms. A learned potential proposed the structures, r²SCAN+rVV10 converged them, and any other method is a single point on those. This sort of step hasn't been checked against measurements. Where 17 saddles from the same search were set against experiments, mostly for small molecules on silicon and metals, r²SCAN+rVV10's energy from the gas was off by 0.38 eV on average (70% of their mean size), and too low in 16. These checks, and any counts of repeated searches, are from calculations in our DFT code, another code. The quickest 26 of 28 steps that were searched afresh in both codes had the same sort of outcome, though in one a search found only a part of the path. Their r²SCAN+rVV10 barriers and other energies differed by a mean 0.018 eV (under 2%), and by at most 0.05 eV but for two reaction energies (0.13 and 0.28 eV), whose searches probably found different products. The other 2 weren't compared. RPBE has no dispersion term, so can put a state that dispersion binds, as it does a large adsorbed molecule, far too high. The methods' agreement is therefore also counted without it."], "members": [{"member": "AlN(10-10), with one F on each top Al and one H on each top N; Al and NH", "r²SCAN+rVV10": -1.14, "HSE06-D3(BJ)": -1.07, "rev-vdW-DF2": -0.98, "RPBE": -0.2}, {"member": "AlN(10-10), with one OH on each top Al and one H on each top N; Al and NH", "note": "Its own record lists a doubt. Its path starts with one bond already parted, for which no saddle was located.", "r²SCAN+rVV10": -1.09, "HSE06-D3(BJ)": -1.0, "rev-vdW-DF2": -0.95, "RPBE": -0.14}, {"member": "GaN(10-10), with one F on each top Ga and one H on each top N; Ga and NH", "note": "Its own record lists a doubt.", "r²SCAN+rVV10": -1.2, "HSE06-D3(BJ)": -1.1, "rev-vdW-DF2": -1.03, "RPBE": -0.27}, {"member": "GaN(10-10), with one OH on each top Ga and one H on each top N; Ga and NH", "r²SCAN+rVV10": -1.13, "HSE06-D3(BJ)": -1.02, "rev-vdW-DF2": -0.95, "RPBE": -0.14}], "agreement": {"margin": 0.03, "all methods but RPBE": {"on_each_member's_sign": {"agree": 4, "disagree": 0}, "on_each_pair's_order": {"agree": 2, "disagree": 0, "too_close_to_tell": 4}}, "all methods": {"on_each_member's_sign": {"agree": 4, "disagree": 0}, "on_each_pair's_order": {"agree": 2, "disagree": 0, "too_close_to_tell": 4}}, "HSE06-D3(BJ) against r²SCAN+rVV10": {"on_each_member's_sign": {"agree": 4, "disagree": 0}, "on_each_pair's_order": {"agree": 3, "disagree": 0, "too_close_to_tell": 3}, "mean_difference": 0.0925, "mean_absolute_difference_as_percent_of_the_mean_size": 8.1, "mean_absolute_difference_in_changes_between_members_as_percent_of_their_mean_size": 38.2}, "rev-vdW-DF2 against r²SCAN+rVV10": {"on_each_member's_sign": {"agree": 4, "disagree": 0}, "on_each_pair's_order": {"agree": 3, "disagree": 0, "too_close_to_tell": 3}, "mean_difference": 0.162, "mean_absolute_difference_as_percent_of_the_mean_size": 14.3, "mean_absolute_difference_in_changes_between_members_as_percent_of_their_mean_size": 38.2}, "RPBE against r²SCAN+rVV10": {"on_each_member's_sign": {"agree": 4, "disagree": 0}, "on_each_pair's_order": {"agree": 4, "disagree": 0, "too_close_to_tell": 2}, "mean_difference": 0.952, "mean_absolute_difference_as_percent_of_the_mean_size": 83.6, "mean_absolute_difference_in_changes_between_members_as_percent_of_their_mean_size": 55.9}}}, {"quantity": "the reaction energy, in eV", "methods_and_checks": ["Plane-wave PAW DFT on slabs in VASP 6.6.1, with no zero-point terms. A learned potential proposed the structures, r²SCAN+rVV10 converged them, and any other method is a single point on those. This sort of step hasn't been checked against measurements. Where 17 saddles from the same search were set against experiments, mostly for small molecules on silicon and metals, r²SCAN+rVV10's energy from the gas was off by 0.38 eV on average (70% of their mean size), and too low in 16. These checks, and any counts of repeated searches, are from calculations in our DFT code, another code. The quickest 26 of 28 steps that were searched afresh in both codes had the same sort of outcome, though in one a search found only a part of the path. Their r²SCAN+rVV10 barriers and other energies differed by a mean 0.018 eV (under 2%), and by at most 0.05 eV but for two reaction energies (0.13 and 0.28 eV), whose searches probably found different products. The other 2 weren't compared. RPBE has no dispersion term, so can put a state that dispersion binds, as it does a large adsorbed molecule, far too high. The methods' agreement is therefore also counted without it."], "members": [{"member": "AlN(10-10), with one F on each top Al and one H on each top N; Al and NH", "note": "It's to the lowest product found, which is at another bond or site than the path. The path's own is +1.57 eV in r²SCAN+rVV10. The lowest product also has Al74–F99 and Al76–F99 formed, and Al76–N91 and Al87–F99 parted, which its energy includes. ", "r²SCAN+rVV10": 0.83, "HSE06-D3(BJ)": 0.92, "rev-vdW-DF2": 0.98, "RPBE": 1.71}, {"member": "AlN(10-10), with one NH₂ on each top Al and one H on each top N; Al and NH", "note": "It's to the lowest product found. The first search's product gives +1.54 eV in r²SCAN+rVV10. The lowest product also has Al76–N100 and Al76–N106 formed, and N69–Al76 parted, which its energy includes. ", "r²SCAN+rVV10": 1.13, "HSE06-D3(BJ)": 1.22, "rev-vdW-DF2": 1.21, "RPBE": 1.74}, {"member": "AlN(10-10), with one OH on each top Al and one H on each top N; Al and NH", "note": "Its own record lists a doubt. It's to the lowest product found, which is at another bond or site than the path. The path's own is +1.58 eV in r²SCAN+rVV10. The lowest product also has Al87–N94 and Al87–O97 formed, and Al87–N93 parted, which its energy includes.", "r²SCAN+rVV10": 1.14, "HSE06-D3(BJ)": 1.18, "rev-vdW-DF2": 1.16, "RPBE": 1.88}, {"member": "GaN(10-10), with one F on each top Ga and one H on each top N; Ga and NH", "note": "Its own record lists a doubt. It's to the lowest product found, which is at another bond or site than the path. The path's own is +0.87 eV in r²SCAN+rVV10. The lowest product also has Ga85–F99 and Ga87–F101 formed, and Ga85–N91, Ga87–F99 and Ga89–F101 parted, which its energy includes. ", "r²SCAN+rVV10": 0.42, "HSE06-D3(BJ)": 0.49, "rev-vdW-DF2": 0.6, "RPBE": 1.29}, {"member": "GaN(10-10), with one NH₂ on each top Ga and one H on each top N; Ga and NH", "r²SCAN+rVV10": 0.87, "HSE06-D3(BJ)": 0.86, "rev-vdW-DF2": 0.92, "RPBE": 1.58}, {"member": "GaN(10-10), with one OH on each top Ga and one H on each top N; Ga and NH", "r²SCAN+rVV10": 0.83, "HSE06-D3(BJ)": 0.88, "rev-vdW-DF2": 0.96, "RPBE": 1.69}], "agreement": {"margin": 0.03, "all methods but RPBE": {"on_each_member's_sign": {"agree": 6, "disagree": 0}, "on_each_pair's_order": {"agree": 11, "disagree": 2, "too_close_to_tell": 2}}, "all methods": {"on_each_member's_sign": {"agree": 6, "disagree": 0}, "on_each_pair's_order": {"agree": 10, "disagree": 3, "too_close_to_tell": 2}}, "HSE06-D3(BJ) against r²SCAN+rVV10": {"on_each_member's_sign": {"agree": 6, "disagree": 0}, "on_each_pair's_order": {"agree": 11, "disagree": 1, "too_close_to_tell": 3}, "mean_difference": 0.055, "mean_absolute_difference_as_percent_of_the_mean_size": 6.7, "mean_absolute_difference_in_changes_between_members_as_percent_of_their_mean_size": 14.8}, "rev-vdW-DF2 against r²SCAN+rVV10": {"on_each_member's_sign": {"agree": 6, "disagree": 0}, "on_each_pair's_order": {"agree": 11, "disagree": 2, "too_close_to_tell": 2}, "mean_difference": 0.102, "mean_absolute_difference_as_percent_of_the_mean_size": 11.7, "mean_absolute_difference_in_changes_between_members_as_percent_of_their_mean_size": 25.3}, "RPBE against r²SCAN+rVV10": {"on_each_member's_sign": {"agree": 6, "disagree": 0}, "on_each_pair's_order": {"agree": 10, "disagree": 2, "too_close_to_tell": 3}, "mean_difference": 0.778, "mean_absolute_difference_as_percent_of_the_mean_size": 89.5, "mean_absolute_difference_in_changes_between_members_as_percent_of_their_mean_size": 43.0}}}]}